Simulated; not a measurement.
{"formula": "CaPd2Ge", "space_group": "Pnma", "property": "relaxed structure and formation energy", "method": {"name": "r²SCAN", "program": "dft", "known_error": "On alloys and other crystals with few anions or none in our tests, it missed measured formation enthalpies by 0.05 eV per atom and volumes by 1.5% on average. Its competing phases and elements may have used any of our builds. Put on one zero, their energies agreed within 0.13 meV per atom in nine of ten, but about one magnetic run in fifty ended in another state."}, "notes": ["A learned potential took the relaxation's first steps, and DFT finished it. No distortion of lower symmetry was looked for, except any that an order of spins or orbitals brings, so the crystal may be unstable against one.", "The hull is built from a list of measured and predicted phases of these elements, in the same method. Most of those were relaxed by a learned potential and then loosely by DFT, which in a few left the potential's cell as it was.", "In our tests the cohesive energies of 22 transition metals missed by 0.4 eV per atom on average, and a compound carries its elements' errors in proportion.", "The states at the Fermi level are averaged over about 0.1 eV.", "The formation energy is relative to fcc Ca, fcc Pd (ferromagnetic in r²SCAN, unlike the real metal; the moments lower that metal by about 10 meV per Pd atom) and diamond Ge.", "Our list of phases has no other structure of this formula, so none was compared."], "values": {"formation_energy_eV_per_atom": -0.793, "energy_above_hull_meV_per_atom": 0, "cohesive_energy_eV_per_atom": 4.33, "band_gap_eV": 0.0, "states_at_fermi_level_per_eV_per_atom": 0.37, "unenhanced_sommerfeld_coefficient_mJ_per_K2_per_mol_of_atoms": 0.86, "density_g_per_cm3": 7.33, "volume_Å3_per_atom": 18.44, "magnetic_order": "none", "dimensions_of_bonding": 3, "is_polar": false, "nearest_neighbours_Å": {"Pd–Ge": 2.52, "Ca–Pd": 2.98}, "neighbours": {"Ca": "10 Pd at 2.98 to 3.45 Å and 3 Ge (2 at 3.01 and 1 at 3.02 Å)", "Pd": "3 Ge (1 at 2.52, 1 at 2.55 and 1 at 2.62 Å), 4 Pd (1 at 2.75, 1 at 2.89 and 2 at 3.13 Å) and 5 Ca at 2.98 to 3.45 Å", "Ge": "6 Pd (2 at 2.52, 2 at 2.55 and 2 at 2.62 Å) and 3 Ca (2 at 3.01 and 1 at 3.02 Å)"}, "shortest_distances_of_other_pairs_Å": {"Ca–Ca": 3.83, "Ge–Ge": 3.99}, "lowest_mixture_of_other_formulas": [{"formula": "Ca5Pd6Ge6", "space_group": "Im-3m", "share_of_atoms": 0.504, "formation_energy_eV_per_atom": -0.825, "structure_is_from": "the Materials Project"}, {"formula": "Ca2Pd6Ge", "space_group": "R-3m", "share_of_atoms": 0.419, "formation_energy_eV_per_atom": -0.7, "structure_is_by_analogy": true}, {"formula": "CaPd5Ge3", "space_group": "Pnma", "share_of_atoms": 0.076, "formation_energy_eV_per_atom": -0.67, "structure_is_from": "OQMD"}], "energy_above_that_mixture_meV_per_atom": -32}, "structure": {"cell": {"a": 7.537, "b": 7.019, "c": 5.576}, "sites": [["Ca", "4c", 0.0247, 0.25, 0.1326], ["Pd", "8d", 0.1693, 0.0539, 0.6009], ["Ge", "4c", 0.3741, 0.25, 0.8674]], "relaxed_in": "r²SCAN", "before_relaxation": {"source": "a calculated one, made by putting other elements into a structure from the Materials Project or the Crystallography Open Database and relaxing it with the learned potential PET-OMat", "space_group": "Pnma", "cell": {"a": 7.522, "b": 7.117, "c": 5.655}, "sites": [["Ca", "4c", 0.0239, 0.25, 0.1334], ["Pd", "8d", 0.1707, 0.0538, 0.5996], ["Ge", "4c", 0.3744, 0.25, 0.867]]}}, "notes_on_the_results": {"notes": ["The relaxed crystal is itself among the listed phases, one from Alexandria.", "No lower state came from starting with parallel spins."]}, "run_times": {"relaxation_and_ground_state": ["The learned potential PET-MAD, first guess at the structure, which DFT may not use (16 atoms): 12 s on 4 vCPUs (AMD EPYC).", "r²SCAN single point, 2 runs (16 atoms): 16 s (120 k-points, light settings) and 19 s (36 k-points, spin-polarised) on 4 vCPUs (AMD EPYC).", "r²SCAN single point, 3 runs (16 atoms): from 12 s (120 k-points, spin-polarised, light settings) to 15 s (300 k-points) on 16 vCPUs (AMD EPYC), summing to 41 s.", "r²SCAN relaxation (16 atoms, 128 k-points, 5 steps): 14 s on 16 vCPUs (AMD EPYC).", "r²SCAN single point with band energies (16 atoms, 160 k-points, bands at 170 k-points): 27 s on 16 vCPUs (AMD EPYC).", "Together these used 25 vCPU-minutes."]}}